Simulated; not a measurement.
{"formula": "LiGaH3", "space_group": "P2_1/c", "property": "Bader charges", "method": {"name": "r²SCAN, with Bader's analysis of the density", "program": "our DFT code", "known_error": "In our tests on over 100 crystals, our DFT code's and VASP's mean charges of an element differed by 0.01 e in the median, and by about 0.3 e at most, in perchlorates, where our DFT code's match a calculation with all the electrons."}, "notes": ["Sites are numbered by element in the order of the structure's list, and are given only where an element's atoms differ by 0.05 e or more.", "A Bader charge is not an oxidation state: in a salt it's usually smaller, and in an alloy it also counts how the atoms share the space.", "Our own script averages the atoms' charges, and gives any maximum of the density on a bond between two like atoms of a non-metal or metalloid to those atoms.", "The remaining notes are on the crystal's structure and ground state.", "The gap in r²SCAN is typically 20 to 30% too narrow, by our tests."], "structure": {"cell": {"a": 5.75, "b": 4.677, "c": 9.037, "beta": 105.1}, "sites": [["Li", "4e", 0.1566, 0.0696, 0.1733], ["Ga", "4e", 0.3316, 0.6228, 0.4163], ["H", "4e", 0.1315, 0.7293, 0.5009], ["H", "4e", 0.1536, 0.0688, 0.7838], ["H", "4e", 0.3996, 0.6092, 0.8281]], "relaxed_in": "r²SCAN", "starting_structure": "a calculated one from the Alexandria database"}, "values": {"mean_charges_e": {"Li": 0.9, "Ga": 0.7, "H": -0.53}, "charges_of_unlike_sites_e": {"H1": -0.53, "H2": -0.57, "H3": -0.5}, "mean_basin_volumes_Å3": {"Li": 3.9, "Ga": 18.6, "H": 12.0}}, "ground_state": {"method": "r²SCAN", "program": "our DFT code", "energy_above_hull_meV_per_atom": 20, "magnetic_order": "none"}, "run_times": {"this_property": ["Our DFT code, r²SCAN single point with Bader charges (20 atoms, 196 k-points): 7 s on 16 vCPUs (Intel Xeon)."]}}